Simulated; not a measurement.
{"subject": "Diffusion of one Ge adatom on monolayer 1T-SnS₂", "series": ["Adatoms on monolayer 1T-SnS₂, in which the adatom changes", "Ge adatoms on free-standing monolayers, in which the monolayer changes"], "substrate": "The cell has Sn₁₆S₃₂ and one adatom, in 14.62 × 14.62 Å at 60°, and is 18.4 Å high. The sheet is free-standing, with no atom held, and its unstrained r²SCAN+rVV10 lattice constant is 3.655 Å. The clean slab was relaxed in each semilocal method, also from one random shake, which found nothing lower by over 0.02 eV.", "method": {"r²SCAN+rVV10": "Plane-wave PAW in our DFT code, with a cutoff of 450 eV (the middle of a smooth one), 2 × 2 k-points centred on Γ, Gaussian smearing of 0.01 eV extrapolated to zero, and a dipole correction. Spin is collinear, with a free moment. Each site and saddle is converged to 0.03 eV/Å on DFT's own forces, and each saddle's DFT curvature along its path is negative or nearly zero, unless a doubt says otherwise. Forces had an SCF tolerance of 1e-6 eV an atom, which is looser than the default. Each energy had the default, and the program's search for lower electronic states.", "rev-vdW-DF2": "Converged in the same way at its own lattice constant (+0.8%), with a cutoff of 420 eV. Its points began at r²SCAN+rVV10's, and it had no search of its own for other sites or paths.", "PBEsol": "Converged in the same way at its own lattice constant (-0.3%), with a cutoff of 420 eV. Its points began at r²SCAN+rVV10's, and it had no search of its own for other sites or paths.", "HSE06+D3(BJ)": "Single points on r²SCAN+rVV10's structures, at 420 eV, with the search for lower electronic states. D3 has its published weights, under which its coefficients can jump along a path, so the barriers are HSE06's without it. Only each route's highest saddle was repeated.", "search": "The learned potential PET-MAD-S v1.6.0 and then PET-OMat-S v1.0.0, corrected to this case's 23 r²SCAN+rVV10 points, proposed the structures. From 8 unlike places it found 2 sites and traced 2 paths between sites. Exchange with the surface's atoms isn't covered. Every energy here is DFT's, but which sites a saddle joins, and the stability of each point in other directions, rest on that corrected potential.", "left_out": "The energies have no zero-point or thermal part, and no spin–orbit coupling. The cell is neutral, and the surface has no defects but those named."}, "known_errors": ["Against 87 measured barriers on flat faces, mostly of metals, r²SCAN+rVV10's median error is 26% (0.08 eV), more often too high than too low, which misses our mark of 20%. Between cases that share an adatom or a substrate and differ by over 0.1 eV, it has the right order in 169 of 186 pairs, with a mean error of 47% of the mean difference. The measurements have errors too, and those of different laboratories sometimes differ severalfold. Only 9 of them aren't on metals (Ge(001), Si(001), TiO2(110), graphene), and there the median error is 31% (0.09 eV), or 26% in PBEsol.", "Against 26 measured adsorption energies of metal atoms, nearly all on metals, r²SCAN+rVV10's median error is 26% (0.53 eV; always guessing the measured median gives 15%), and it binds too strongly in 21. That misses our mark of 10%.", "A harder search from other starts, begun on another potential, was made for 10 random cases of this sort. It changed 1 of 8 barriers by over 0.03 eV (+0.03 eV), and 1 more had a value in only one of the searches. Rearranged structures are only met by chance, and it met one over 0.1 eV below the usual search's lowest in none of those cases. In one its lowest site was 0.4 eV (15%) higher.", "In 5 random cases on sheets, a wider cell changed barriers by a mean of 0.01 eV (2% of their mean size) and at most 0.02 eV, and adsorption energies by a mean of 0.03 eV (1% of their mean size) and at most 0.08 eV. In 1 case the larger cell gave no barrier."], "meanings": "An adsorption energy is from the clean slab and the free atom, and is negative where the atom binds. A barrier for hopping is the highest saddle on the lowest route that was found from the adatom's lowest site to a copy of it, less that site's energy. A structure counts as rearranged, and not as a site, if an atom of the slab has left its place, or if the adatom lies over 2 Å below where it would touch the slab from above (by covalent radii).", "doubts": ["Some of these results are doubtful; see the notes after them."], "energies_eV": {"barrier for hopping, in the easiest direction": {"r²SCAN+rVV10": 0.307, "rev-vdW-DF2": 0.354, "PBEsol": 0.397, "HSE06": 0.328}, "adsorption energy": {"r²SCAN+rVV10": -2.4, "rev-vdW-DF2": -2.956, "PBEsol": -3.112, "HSE06+D3(BJ)": -2.286}}, "agreement_between_methods": ["The barrier for hopping spans 0.090 eV among these 4 methods, or 26% of their mean size.", "The adsorption energy spans 0.826 eV among these 4 methods, or 31% of their mean size.", "They agree on the sign of each energy that more than one of them gives."], "second_code": "r²SCAN+rVV10 single points in VASP, on our DFT code's structures in that functional, at 600 eV and with its own PAW datasets, put the barrier for hopping in the easiest direction at 0.307 eV. That is -0.000 eV (-0%) from our DFT code's, and VASP's largest force on a free atom is 0.06 eV/Å.", "rates_per_second": {"about": "At 25, 100, 250 and 400 °C, for crossing one copy of that saddle from the site that its barrier counts from, by transition-state theory with no tunnelling or recrossing. Every method takes r²SCAN+rVV10's prefactors, which treat the adatom alone, on a held slab, as a quantum harmonic oscillator. The prefactors haven't been checked against measurements, and an error of 0.1 eV in a barrier changes a rate 49-fold at 25 °C and 5.6-fold at 400 °C.", "hopping, in the easiest direction": {"prefactor": "3.9e12, 3.8e12, 3.8e12, 3.8e12 (from vibrations of 3.7, 3.7 and 5.3 THz at the site, and 3.7 and 5.2 THz across the saddle)", "r²SCAN+rVV10": "2.5e7, 2.7e8, 4.2e9, 1.9e10", "rev-vdW-DF2": "4.0e6, 6.4e7, 1.5e9, 8.5e9", "PBEsol": "7.5e5, 1.7e7, 5.7e8, 4.1e9", "HSE06": "1.1e7, 1.4e8, 2.6e9, 1.3e10", "fastest_over_slowest": "33, 16, 7.4, 4.7"}}, "routes_in_r²SCAN+rVV10": {"barrier for hopping, in the easiest direction": "Routes of this height span the whole plane. On the corrected potential one of them has 2 moves, of 2.1 and 2.1 Å, and advances by (-3.7, 0.0) Å."}, "sites_and_saddles_in_r²SCAN+rVV10": {"lowest site": {"place": "the site above a chalcogen of the lower plane", "nearest_neighbours_A": "3 S at 2.44", "height_over_the_clean_slab's_outermost_atom_A": 1.42, "most_displaced_atom_of_the_slab": "S, by 0.11 Å", "adatom's_Bader_charge_e": 0.86, "adatom's_Hirshfeld_moment_muB": 0.1, "cell's_moment_muB": 1.0, "highest_filled_and_lowest_empty_level_at_the_sampled_k_points_from_the_vacuum_eV": {"HSE06+D3(BJ)": [-4.87, -4.76]}, "atoms_around_the_adatom_A": "Ge 0.00 0.00 0.00; S -1.74 -1.01 -1.38; S 1.74 -1.01 -1.38; S 0.00 2.01 -1.38; Sn 0.00 -2.15 -2.97; Sn -1.86 1.07 -2.97; Sn 1.86 1.07 -2.97"}, "saddle of the hop": {"energy_over_the_lowest_site_eV": 0.307, "place": "0.5 Å from the site above Sn", "nearest_neighbours_A": "2 S at 2.37", "height_over_the_clean_slab's_outermost_atom_A": 1.5, "most_displaced_atom_of_the_slab": "Sn, by 0.35 Å", "adatom's_Bader_charge_e": 0.8, "adatom's_Hirshfeld_moment_muB": 0.26, "cell's_moment_muB": 1.0, "adatom's_rough_share_of_the_motion_along_the_path": 0.87, "atoms_around_the_adatom_A": "Ge 0.00 0.00 0.00; S -1.74 0.53 -1.52; S 1.75 0.53 -1.52; S 0.00 -2.49 -1.56; Sn 0.00 -0.56 -3.32; S 0.00 3.71 -1.47"}, "other site 1": {"energy_over_the_lowest_site_eV": 0.141, "place": "the site above Sn", "nearest_neighbours_A": "3 S at 2.45, 1 Sn at 3.34", "height_over_the_clean_slab's_outermost_atom_A": 1.22, "most_displaced_atom_of_the_slab": "Sn, by 0.66 Å", "adatom's_Bader_charge_e": 0.92, "adatom's_Hirshfeld_moment_muB": 0.0, "highest_filled_and_lowest_empty_level_at_the_sampled_k_points_from_the_vacuum_eV": {"r²SCAN+rVV10": [-5.31, -5.02]}, "atoms_around_the_adatom_A": "Ge 0.00 0.00 0.00; S -1.84 1.06 -1.21; S 0.00 -2.13 -1.21; S 1.84 1.06 -1.21; Sn 0.00 0.00 -3.34; S 3.65 -2.11 -1.20; S 0.00 4.21 -1.21; S -3.65 -2.11 -1.20"}}, "clean_surface": {"band_edges_on_a_Γ_centred_3x3_mesh_from_the_vacuum_eV": {"r²SCAN+rVV10": [-7.12, -5.16], "HSE06+D3(BJ)": [-7.41, -4.94]}, "the_same_at_the_k_points_of_the_adatom's_runs,_which_can_miss_the_edges": {"r²SCAN+rVV10": [-7.12, -5.16], "HSE06+D3(BJ)": [-7.41, -4.94]}}, "free_atom": {"moment_muB": {"r²SCAN+rVV10": 2.0, "rev-vdW-DF2": 2.0, "PBEsol": 2.0, "HSE06+D3(BJ)": 2.0}}, "notes_on_the_results": {"doubts": ["In r²SCAN+rVV10 the lowest site and saddle of the hop have partly filled or nearly touching levels, so the energy and moment there may depend on the cell and the k-mesh, and no polaron was sought.", "In HSE06+D3(BJ) the saddle of the hop has partly filled or nearly touching levels, so the energy and moment there may depend on the cell and the k-mesh, and no polaron was sought."]}, "run_times": ["r²SCAN+rVV10 scan of a sheet's lattice constant in our DFT code (3 atoms): 14 s on 8 vCPUs (AMD EPYC).", "r²SCAN+rVV10 relaxation of a clean slab in our DFT code (48 atoms): 58 s on 16 vCPUs (AMD EPYC).", "search for sites and paths on the learned potential PET-MAD-S v1.6.0 (49 atoms): 49 s on 8 vCPUs (Intel Xeon).", "r²SCAN+rVV10 single points that steer the search in our DFT code, 5 runs (49 atoms): 10 to 19 s each on one H100.", "search for sites and paths on the learned potential PET-OMat-S v1.0.0, corrected to the DFT points so far, 3 runs (49 atoms): 68 to 167 s each on 8 vCPUs (AMD EPYC).", "r²SCAN+rVV10 points that settle a minimum, and its search for lower states, in our DFT code, 2 runs (49 atoms): 37 to 50 s each on one H100.", "r²SCAN+rVV10 points that settle a saddle, and its search for lower states, in our DFT code (49 atoms): 43 s on one H100.", "r²SCAN+rVV10 single point of a clean slab, with the search for lower states, in our DFT code (48 atoms): 44 s on 16 vCPUs (AMD EPYC).", "r²SCAN+rVV10 states of a free atom in our DFT code (1 atoms): 199 s on 8 vCPUs (Intel Xeon).", "r²SCAN+rVV10 single point of a clean slab, for its band edges, in our DFT code (48 atoms): 8 s on one H200.", "r²SCAN+rVV10 single points for the adatom's vibrations in our DFT code, 2 runs (49 atoms): 22 to 27 s each on one H100.", "rev-vdW-DF2 scan of a sheet's lattice constant in our DFT code (3 atoms): 21 s on 8 vCPUs (AMD EPYC).", "rev-vdW-DF2 relaxation of a clean slab in our DFT code, 2 runs (48 atoms): 14 to 67 s each on 16 vCPUs (AMD EPYC).", "rev-vdW-DF2 single point of a clean slab, with the search for lower states, in our DFT code (48 atoms): 38 s on 16 vCPUs (AMD EPYC).", "rev-vdW-DF2 states of a free atom in our DFT code (1 atoms): 137 s on 8 vCPUs (AMD EPYC 9755).", "rev-vdW-DF2 points that settle a minimum, and its search for lower states, in our DFT code, 2 runs (49 atoms): 28 to 34 s each on one H100.", "rev-vdW-DF2 points that settle a saddle, and its search for lower states, in our DFT code (49 atoms): 38 s on one H100.", "PBEsol scan of a sheet's lattice constant in our DFT code (3 atoms): 15 s on 8 vCPUs (AMD EPYC).", "PBEsol relaxation of a clean slab in our DFT code, 2 runs (48 atoms): 8 to 37 s each on 16 vCPUs (AMD EPYC).", "PBEsol single point of a clean slab, with the search for lower states, in our DFT code (48 atoms): 32 s on 16 vCPUs (AMD EPYC).", "PBEsol states of a free atom in our DFT code (1 atoms): 44 s on 8 vCPUs (Intel Xeon).", "PBEsol points that settle a minimum, and its search for lower states, in our DFT code, 2 runs (49 atoms): 24 to 37 s each on one H100.", "PBEsol points that settle a saddle, and its search for lower states, in our DFT code (49 atoms): 38 s on one H100.", "HSE06+D3(BJ) single point of a clean slab, with the search for lower states, in our DFT code (48 atoms): 22 s on one H200.", "HSE06+D3(BJ) states of a free atom in our DFT code (1 atoms): 88 s on 8 vCPUs (AMD EPYC).", "HSE06+D3(BJ) single point of a clean slab, for its band edges, in our DFT code (48 atoms): 8 s on one H200.", "HSE06+D3(BJ) single points, with the search for lower states, in our DFT code (49 atoms): 46 s on one H100."]}